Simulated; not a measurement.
{"formula": "Li5CoCl8", "space_group": "Cmmm", "property": "relaxed structure and formation energy", "method": {"name": "r²SCAN+U (U = 2.3 eV on Co)", "program": "dft", "known_error": "On oxides and halides with a U in our tests, it missed measured formation enthalpies by 0.03 eV per atom and volumes by 1% on average. Its competing phases and elements may have used any of our builds. Put on one zero, their energies agreed within 0.13 meV per atom in nine of ten, but about one magnetic run in fifty ended in another state."}, "notes": ["A learned potential took the relaxation's first steps, and DFT finished it. No distortion of lower symmetry was looked for, except any that an order of spins or orbitals brings, so the crystal may be unstable against one.", "The hull is built from a list of measured and predicted phases of these elements, in the same method. Most of those were relaxed by a learned potential and then loosely by DFT, which in a few left the potential's cell as it was.", "The energies of the metals with a U, and of O₂, F₂ and Cl₂, each have a shift that is fitted to measured formation enthalpies.", "A label such as Li1 counts that element's sites, in the structure's order.", "The formation energy is relative to bcc Li, Co's fitted energy and Cl₂'s fitted energy.", "Our list of phases has no other structure of this formula, so none was compared.", "In a compound of low-spin Fe, Co or Ni without moments, the gap in r²SCAN+U can be too wide as well as too narrow."], "values": {"formation_energy_eV_per_atom": -1.672, "energy_above_hull_meV_per_atom": 29, "band_gap_eV": 2.57, "gap_is_direct": false, "least_direct_gap_eV": 2.67, "density_g_per_cm3": 2.42, "volume_Å3_per_atom": 18.48, "magnetic_order": "none", "dimensions_of_bonding": 3, "is_polar": false, "nearest_neighbours_Å": {"Co–Cl": 2.27, "Li–Cl": 2.47}, "neighbours": {"Li1": "6 Cl (2 at 2.54 and 4 at 2.55 Å) [LiCl₆ octahedron, angles 78 to 102°]", "Li2": "6 Cl (2 at 2.47, 2 at 2.53 and 2 at 2.62 Å) [LiCl₆ octahedron, angles 77 to 97°]", "Co": "6 Cl at 2.27 Å [CoCl₆ octahedron]", "Cl1": "5 Li (4 at 2.47 and 1 at 2.54 Å)", "Cl2": "1 Co at 2.27 Å and 4 Li at 2.62 Å", "Cl3": "1 Co at 2.27 Å and 3 Li (2 at 2.53 and 1 at 2.55 Å)"}, "shortest_distances_of_other_pairs_Å": {"Li–Li": 3.38, "Li–Co": 3.58}, "lowest_mixture_of_other_formulas": [{"formula": "Li6CoCl8", "space_group": "Fm-3m", "share_of_atoms": 0.893, "formation_energy_eV_per_atom": -1.862, "structure_is_from": "the Materials Project"}, {"formula": "Cl2", "share_of_atoms": 0.071}, {"formula": "CoCl2", "space_group": "R-3m", "share_of_atoms": 0.036, "formation_energy_eV_per_atom": -1.074, "structure_is_from": "the Materials Project"}], "energy_above_that_mixture_meV_per_atom": 29}, "structure": {"cell": {"a": 7.198, "b": 10.027, "c": 7.168}, "sites": [["Li", "2a", 0, 0, 0], ["Li", "8m", 0.25, 0.25, 0.2356], ["Co", "2d", 0, 0, 0.5], ["Cl", "4i", 0, 0.2535, 0], ["Cl", "4j", 0, 0.2263, 0.5], ["Cl", "8o", 0.2238, 0, 0.2762]], "relaxed_in": "r²SCAN+U (U = 2.3 eV on Co)", "before_relaxation": {"source": "a calculated one, made by putting other elements into a structure from the Materials Project or the Crystallography Open Database and relaxing it with the learned potential PET-OMat", "space_group": "Cmmm", "cell": {"a": 7.252, "b": 10.187, "c": 7.244}, "sites": [["Li", "2a", 0, 0, 0], ["Li", "8m", 0.25, 0.25, 0.2354], ["Co", "2d", 0, 0, 0.5], ["Cl", "4i", 0, 0.2532, 0], ["Cl", "4j", 0, 0.2229, 0.5], ["Cl", "8o", 0.2212, 0, 0.2777]]}}, "notes_on_the_results": {"notes": ["Through its 6 Cl, Li1 shares edges with 8 Li and 2 Co. Through its 6 Cl, Li2 shares edges with 6 Li and 2 Co, and corners with 6 Li (Li–Cl–Li 164 to 178°). Through its 6 Cl, Co shares edges with 10 Li.", "No lower state came from starting with parallel or opposed spins.", "Occupations of the d shells' natural orbitals, out of 1 for each spin, with U = 2.3 eV on Co: Co, 1.00 × 3, 0.38, 0.37 in both spins.", "A run that starts from free atoms' orbitals, with high parallel spins, ends instead in another insulating state with moments of 2.9 μB. That lies 47 meV per atom above the lowest state that a search of the orbitals finds, with both on a starting guess that a learned potential had relaxed and DFT hadn't.", "The band gap is indirect, from a point near k = (0, 0.56, 0.5) to the zone-boundary point k = (0.5, 0.5, 0.5). The least direct gap lies at a point near k = (0, 0.67, 0). Here k is in the reciprocal axes of the conventional cell."]}, "run_times": {"relaxation_and_ground_state": ["The learned potential PET-OMat, first guess at the structure, which DFT may not use (14 atoms): 14 s on 4 vCPUs (AMD EPYC).", "r²SCAN+U single point, 6 runs (14 atoms): from 8 s (48 k-points, light settings) to 26 s (48 k-points, spin-polarised) on 4 vCPUs (Intel Xeon), summing to 1.9 min.", "r²SCAN+U single point, 6 runs (spin-polarised, light settings): from 7 s (28 atoms, 72 k-points) to 20 s (28 atoms, 64 k-points) on 16 vCPUs, summing to 77 s.", "r²SCAN+U search for the lowest filling of the orbitals, 2 runs (14 atoms, 8 k-points, spin-polarised, light settings): 2.6 to 2.8 min each on 4 vCPUs (Intel Xeon).", "r²SCAN+U relaxation (14 atoms, 48 k-points, 5 steps): 23 s on 4 vCPUs (Intel Xeon).", "r²SCAN+U single point with band energies, 2 runs (14 atoms, 144 k-points): 8 s (bands at 54 k-points) and 15 s (bands at 45 k-points) on 16 vCPUs (Intel Xeon).", "Together these used 58 vCPU-minutes."]}}